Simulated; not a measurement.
{"reaction": "[Bi(H₂O)₈]³⁺ + C₂H₄NO₂⁻ ⇌ [Bi(C₂H₅NO₂)(OH)(H₂O)₃]²⁺ + 4 H₂O", "what": "Binding of C₂H₄NO₂⁻, to give Bi(III) with 1 × glycinate, at a net charge of +2", "ligand": {"name": "glycinate", "as_a_neutral_molecule": "C₂H₅NO₂", "SMILES_without_its_movable_protons,_and_with_its_donors_numbered": "[NH2:1]CC([O-:2])=[O:3]"}, "about": "An equilibrium in water at 25 °C and infinite dilution, of the sort that decides what wet etches, cleans and polishes dissolve and keep in solution. A complex here has one central atom, and is given in its lowest form found, with whatever number of bound waters that has. Ions and ligands are crossed to fill series, so many of these species would really precipitate, polymerise or react further, or form too slowly to be seen, and none of that is considered.", "series": ["Binding of C₂H₄NO₂⁻, to give M(III) with 1 × glycinate, at a net charge of +2", "Binding of L, with a charge of −1, to give Bi(III) with 1 × L, at a net charge of +2", "Binding of C₂H₄NO₂⁻, to give Bi(III) with n × glycinate, at a net charge of +3 − n"], "method": {"solvent": "There are two models of the water, both inside a continuum. The fuller one gives each solute 12 explicit outer waters, beyond any that are bound to its centre. The other has no outer waters. The continuum has no hydrogen bonds, and hydrates small or highly charged ions too weakly, so without outer waters a reaction that neutralises charge is often too favourable by many powers of ten.", "structures": "The learned potential OrbMol-v2, with a cheap continuum and corrections from DFT, searched the number of bound waters, the donors, the protons' places, the shape and the conformation. The lowest forms were then relaxed in B3LYP-D4 by PySCF, in C-PCM water with SMD's radii, with def2-SVP on H to F, def2-TZVP on heavier atoms (less the main groups' f functions), and diffuse functions on N, chalcogens and halogens. They were ranked by their free energy in ωB97M-V, the main method, less 8 kJ/mol for each bound water, which is our estimate of its gain from outer waters. The lowest was given outer waters, as were any close second and any likely form with one or two more bound waters, which may last only among outer ones. The lowest of those was then taken, by that method and the potential's vibrations, or by DFT's own where those were in doubt. It's used in every method. The model with no outer waters uses the form from which that cluster was begun, which needn't be its own lowest. Except under its clusters, a species is described below as it is with no outer waters.", "outer_waters": "The learned potential searched about 250 arrangements of the outer waters on that form, and B3LYP-D4 relaxed the whole of the likeliest cluster in which the solute keeps its protons and ligands. Its vibrations are from one-sided differences of DFT's forces, less the potential's estimate of their anharmonic error. A solute X has the chemical potential of X(H₂O)₁₂, less that of (H₂O)₁₂ at a twelfth of the liquid's concentration. One minimum so stands for the liquid's many arrangements. Bound waters may come off as it relaxes, which leaves more than 12 outer ones, and those further ones are subtracted at water's own chemical potential. The solute's conformation isn't searched again among the waters, so it may keep an inner hydrogen bond that they would really open. A free ligand, or an ion with only water's ligands, usually has the mean of two or three independent searches. Any CCSD(T) value with outer waters is ωB97M-V's, plus what CCSD(T) changes in the reaction without them, in which each proton is for this counted as H₃O⁺ less H₂O. There is none if a species has another form among the waters.", "free_energies": "All methods share the terms for nuclear motion: a rigid rotor with B3LYP-D4's unscaled harmonic vibrations, from differences of its forces, with Grimme's free-rotor entropy for modes under about 100 cm⁻¹. Small imaginary wavenumbers, which waters' nearly free turns often give, count as real. The terms include the spin's multiplicity and the symmetry number, which for a complex and its clusters is that of its donors on the nearest ideal polyhedron, halved if it's chiral and its ligand isn't. A linear complex has the whole molecule's, if that is larger. Other forms, conformers and orbital degeneracy aren't counted. Solutes are at 1 mol/L, and water is the pure liquid.", "energies": "Final energies are single points by PySCF, in the def2-TZVPD basis with density fitting, in SMD's continuum of water at 25 °C, with SMD18's radii for Br and I and at least 2 Å for each metal. Elements past Kr have def2's scalar-relativistic core potentials, and there is no other relativity, no spin–orbit coupling and no counterpoise correction. The second continuum is C-PCM, with 1.2 times the van der Waals radii (1.32 Å for H, and at least 2.4 Å for metals) and no surface tensions. The values in a vacuum are on the same structures. There most ions with two or more negative charges don't bind their last electrons, which only the basis holds in. CCSD(T) is a composite estimate of its basis limit in a vacuum, with ωB97M-V's solvation energy added: Hartree–Fock in quadruple zeta, MP2's correlation extrapolated from triple and quadruple zeta (both by PySCF), and Psi4's DLPNO-CCSD(T) less its local MP2 in triple zeta, with its normal cut-offs, but for a tight one on pairs and looser ones on triples. The bases are jun-cc-pV(n+d)Z for H, B to F and Al to Cl, cc-pwCVnZ for the d block, and aug-cc-pwCVnZ less its highest diffuse shell for the heavier p block, with core potentials from Cu on. The d block's outer cores and the heavier p block's d shells are correlated, and other cores are frozen. On 14 small reactions of ours, the local approximation was 0.014 eV (0.6% of their mean size) from canonical CCSD(T) on average, and at most 0.04 eV (3%), and bound every complex a little too weakly.", "water": "With outer waters, a water molecule's chemical potential is the step from (H₂O)₁₂ to (H₂O)₁₃, by the means of about 16 searches of each. Without them, it's that of one molecule in the continuum, at 55.34 mol/L.", "properties": "Charges, spins and Wiberg's bond orders are of ωB97M-V's orbitals in SMD, in intrinsic atomic orbitals that are built on the free atoms' Hartree–Fock orbitals. The frontier levels are that calculation's too, where the lowest empty one is often a diffuse state, and the dipole is about the centre of mass.", "tests": "Of 464 species that were searched again with twice the starts, 13 came out over 14 kJ/mol lower with outer waters, which is 2.5 powers of ten in a constant, and 13 as much higher. The largest fall was 25 kJ/mol. Of 925 searches of outer waters on ions that had several, 1 ended over 25 kJ/mol above their middle one, or the lower of two. Such a stray is left out, but wouldn't be noticed in a complex with a ligand, which nearly always has only one. In 189 reactions with no outer waters, ωB97M-V/def2-QZVPPD was 2.9 kJ/mol from the main method on average (4.2% of their free energies' mean size). In 189 reactions with no outer waters, ωB97M-V by Psi4 was 0.9 kJ/mol from the main method on average (1.3% of their free energies' mean size).", "runs": "The runs below include those on rival forms, whose warnings needn't apply to the forms that are used."}, "results": [{"model": "with 12 outer waters", "equation": "[Bi(H₂O)₈]³⁺ + C₂H₄NO₂⁻ ⇌ [Bi(C₂H₅NO₂)(OH)(H₂O)₃]²⁺ + 4 H₂O", "known_error": "Against 553 binding constants that were measured, or follow from measured constants, ωB97M-V's values with 12 outer waters were 2.5 powers of ten off on average (50% of their mean size), with a mean error of +1.8. The other methods' average misses were: PBE0-D3(BJ) 3.3, r²SCAN-D4 2.9, CCSD(T) 2.5 (on 131). Between like-charged cases that differ only in the ion or the ligand, the 2741 changes were off by 67% of their measured mean size, and 92% of the 1754 of a power of ten or more had the right sign. Within one oxidation state, the 2708 changes were off by 67% of their measured mean size, and 92% of the 1736 of a power of ten or more had the right sign. The check of ωB97M-V, whose marks were 2 powers of ten, 50% and 85%, was missed. For the 172 with a ligand that we class, like this one, as binding by two donors, the mean error was +2.3, with a standard deviation of 1.8. For the 51 with this case's charges, the mean error was +0.3, with a standard deviation of 2.1. For the 3 with this ion, the mean error was +3.4. For the 20 with this ligand, the mean error was +0.5, with a standard deviation of 1.9.", "scatter": "Independent searches of one solute's outer waters scatter by about 6 kJ/mol, which here is a standard deviation of about 1.4 in the value.", "log₁₀ K of binding": {"ωB97M-V": 9.2, "PBE0-D3(BJ)": 11.3, "r²SCAN-D4": 9.4, "CCSD(T)": 13.1}, "agreement": "The 4 methods agree in sign, and span 3.9, or 42% of ωB97M-V's value. They share the structures and the model of the water, whose errors aren't in that spread."}, {"model": "with no outer waters", "equation": "[Bi(H₂O)₈]³⁺ + C₂H₄NO₂⁻ ⇌ [Bi(C₂H₅NO₂)(OH)(H₂O)₃]²⁺ + 4 H₂O", "known_error": "Against 553 binding constants that were measured, or follow from measured constants, ωB97M-V's values with no outer waters were 9.3 powers of ten off on average (185% of their mean size), with a mean error of +9.3. The other methods' average misses were: PBE0-D3(BJ) 10.0, r²SCAN-D4 10.1, LC-ωPBE-D3(BJ) 10.4, CCSD(T) 9.1 (on 188). Between like-charged cases that differ only in the ion or the ligand, the 2741 changes were off by 121% of their measured mean size, and 93% of the 1754 of a power of ten or more had the right sign. Within one oxidation state, the 2708 changes were off by 120% of their measured mean size, and 93% of the 1736 of a power of ten or more had the right sign. The check of ωB97M-V, whose marks were 2 powers of ten, 50% and 85%, was missed. For the 172 with a ligand that we class, like this one, as binding by two donors, the mean error was +9.8, with a standard deviation of 4.6. For the 51 with this case's charges, the mean error was +10.5, with a standard deviation of 5.4. For the 3 with this ion, the mean error was +9.9. For the 20 with this ligand, the mean error was +7.0, with a standard deviation of 3.0.", "log₁₀ K of binding": {"ωB97M-V": 19.4, "PBE0-D3(BJ)": 19.8, "r²SCAN-D4": 19.5, "LC-ωPBE-D3(BJ)": 21.2, "CCSD(T)": 23.3}, "agreement": "The 5 methods agree in sign, and span 3.9, or 20% of ωB97M-V's value. They share the structures and the model of the water, whose errors aren't in that spread.", "in_another_continuum": {"ωB97M-V in C-PCM": 26.8}}], "free_energy's_parts_kJ_per_mol": {"ωB97M-V energy in a vacuum": -1224.5, "ωB97M-V SMD solvation": 1171.9, "B3LYP-D4 nuclear motion, with spin and symmetry": -58.2, "total with no outer waters": -110.8, "ωB97M-V change to the model with outer waters": 58.3, "total with 12 outer waters": -52.5}, "species": [{"species": "[Bi(H₂O)₈]³⁺", "spin": "singlet", "coordination_number": 8, "shape": "square antiprismatic", "bonds_to_the_centre": [{"donor": "H₂O", "B3LYP-D4_lengths_Å": [2.504, 2.509, 2.511, 2.514, 2.514, 2.516, 2.525, 2.53], "ωB97M-V_bond_orders": [0.24, 0.24, 0.23, 0.23, 0.23, 0.23, 0.23, 0.23]}], "ωB97M-V_charges_e": {"Bi": 1.86, "H₂O, on average": 0.14}, "most_positive_proton": {"on": "O", "ωB97M-V_charge_e": 0.435, "B3LYP-D4_bond_length_Å": 0.972}, "ωB97M-V_levels_eV": {"highest filled": -11.112, "lowest empty": 0.342}, "ωB97M-V_dipole_D": 4.78, "ωB97M-V_SMD_solvation_energy_kJ_per_mol": -1848.2, "CCSD_T1_diagnostic": 0.0111, "B3LYP-D4_zero_point_energy_kJ_per_mol": 506.8, "B3LYP-D4_symmetric_stretch_of_the_bonds_to_the_centre_cm⁻¹": 307, "symmetry_number": 8, "searched": {"relaxations by the learned potential": 264, "constitutions ranked by DFT": 14, "forms that DFT began to relax": 6}, "other_forms": [{"form": "[Bi(H₂O)₉]³⁺", "spin": "singlet", "shape": "tricapped trigonal prismatic", "donors": {"H₂O": 9}, "free_energy_above_it_with_no_outer_waters_kJ_per_mol": {"ωB97M-V": 1.1, "PBE0-D3(BJ)": 6.5, "r²SCAN-D4": 0.2, "LC-ωPBE-D3(BJ)": 7.2}}, {"form": "[Bi(H₂O)₇]³⁺", "spin": "singlet", "shape": "capped trigonal prismatic", "donors": {"H₂O": 7}, "free_energy_above_it_with_no_outer_waters_kJ_per_mol": {"ωB97M-V": 16.7, "PBE0-D3(BJ)": 12.4, "r²SCAN-D4": 18.5, "LC-ωPBE-D3(BJ)": 12.3}}], "forms_compared_with_outer_waters": {"about": "Each is from its own search, and as DFT left it. Their free energies are by ωB97M-V and the learned potential's vibrations, and are unsure by about 10 kJ/mol. ", "forms": [{"form": "[Bi(H₂O)₈]³⁺", "spin": "singlet", "shape": "square antiprismatic", "donors": {"H₂O": 8}, "free_energy_kJ_per_mol": 0}, {"form": "[Bi(H₂O)₈]³⁺", "spin": "singlet", "shape": "dodecahedral", "donors": {"H₂O": 8}, "free_energy_kJ_per_mol": 7}]}, "its_clusters_with_outer_waters": [{"hydrogen_bonds_given_to_the_outer_waters": 15, "hydrogen_bonds_taken_from_them": 6, "ωB97M-V_charge_on_them_e": 0.73, "B3LYP-D4_bonds_to_the_centre_Å": {"H₂O": [2.469, 2.471, 2.498, 2.564, 2.564, 2.583, 2.588, 2.599]}, "ωB97M-V_chemical_potential_less_that_with_no_outer_waters_kJ_per_mol": -25.7}, {"hydrogen_bonds_given_to_the_outer_waters": 16, "hydrogen_bonds_taken_from_them": 6, "ωB97M-V_charge_on_them_e": 0.73, "B3LYP-D4_bonds_to_the_centre_Å": {"H₂O": [2.464, 2.497, 2.508, 2.54, 2.566, 2.571, 2.582, 2.61]}, "ωB97M-V_chemical_potential_less_that_with_no_outer_waters_kJ_per_mol": -30.3}]}, {"species": "C₂H₄NO₂⁻", "spin": "singlet", "most_positive_proton": {"on": "N", "ωB97M-V_charge_e": 0.298, "B3LYP-D4_bond_length_Å": 1.021}, "ωB97M-V_most_negative_donor's_charge_e": -0.8, "ωB97M-V_levels_eV": {"highest filled": -9.152, "lowest empty": 1.204}, "ωB97M-V_dipole_D": 8.14, "ωB97M-V_SMD_solvation_energy_kJ_per_mol": -314.9, "CCSD_T1_diagnostic": 0.0159, "B3LYP-D4_zero_point_energy_kJ_per_mol": 174.2, "symmetry_number": 1, "searched": {"relaxations by the learned potential": 132, "constitutions ranked by DFT": 1, "forms that DFT began to relax": 1}, "its_clusters_with_outer_waters": [{"hydrogen_bonds_given_to_the_outer_waters": 0, "hydrogen_bonds_taken_from_them": 6, "ωB97M-V_charge_on_them_e": -0.44, "ωB97M-V_chemical_potential_less_that_with_no_outer_waters_kJ_per_mol": -21.5}, {"hydrogen_bonds_given_to_the_outer_waters": 0, "hydrogen_bonds_taken_from_them": 6, "ωB97M-V_charge_on_them_e": -0.46, "ωB97M-V_chemical_potential_less_that_with_no_outer_waters_kJ_per_mol": -17.7}, {"hydrogen_bonds_given_to_the_outer_waters": 0, "hydrogen_bonds_taken_from_them": 5, "ωB97M-V_charge_on_them_e": -0.42, "ωB97M-V_chemical_potential_less_that_with_no_outer_waters_kJ_per_mol": -10.9}]}, {"species": "[Bi(C₂H₅NO₂)(OH)(H₂O)₃]²⁺", "spin": "singlet", "coordination_number": 6, "shape": "distorted pentagonal pyramidal", "opposite_each_other": ["H₂O and H₂O", "H₂O and carboxyl O of C₂H₅NO₂"], "bonds_to_the_centre": [{"donor": "carboxyl O of C₂H₅NO₂", "B3LYP-D4_lengths_Å": [2.476, 2.559], "ωB97M-V_bond_orders": [0.26, 0.21]}, {"donor": "OH", "B3LYP-D4_lengths_Å": [2.112], "ωB97M-V_bond_orders": [0.74]}, {"donor": "H₂O", "B3LYP-D4_lengths_Å": [2.498, 2.515, 2.517], "ωB97M-V_bond_orders": [0.24, 0.23, 0.23]}], "ωB97M-V_charges_e": {"Bi": 1.79, "C₂H₅NO₂": 0.32, "H₂O, on average": 0.14, "OH": -0.53}, "the_ligands'_movable_protons_are_on": {"amine N": 1}, "most_positive_proton": {"on": "O", "ωB97M-V_charge_e": 0.435, "B3LYP-D4_bond_length_Å": 0.973}, "ωB97M-V_levels_eV": {"highest filled": -10.741, "lowest empty": 0.558}, "ωB97M-V_dipole_D": 14.94, "ωB97M-V_SMD_solvation_energy_kJ_per_mol": -868.0, "CCSD_T1_diagnostic": 0.0144, "B3LYP-D4_zero_point_energy_kJ_per_mol": 440.4, "symmetry_number": 1, "searched": {"relaxations by the learned potential": 704, "constitutions ranked by DFT": 117, "forms that DFT began to relax": 31}, "other_forms": [{"form": "[Bi(C₂H₄NO₂)(H₂O)₅]²⁺", "spin": "singlet", "shape": "pentagonal bipyramidal", "donors": {"amine N of C₂H₄NO₂": 1, "carboxyl O of C₂H₄NO₂": 1, "H₂O": 5}, "free_energy_above_it_with_no_outer_waters_kJ_per_mol": {"ωB97M-V": 10.5, "PBE0-D3(BJ)": 7.3, "r²SCAN-D4": 13.7, "LC-ωPBE-D3(BJ)": 10.8}}, {"form": "[Bi(C₂H₅NO₂)(OH)(H₂O)₃]²⁺", "spin": "singlet", "shape": "square pyramidal", "donors": {"carboxyl O of C₂H₅NO₂": 1, "OH": 1, "H₂O": 3}, "the_ligands'_movable_protons_are_on": {"amine N": 1}, "free_energy_above_it_with_no_outer_waters_kJ_per_mol": {"ωB97M-V": 8.2, "PBE0-D3(BJ)": 2.9, "r²SCAN-D4": 7.8, "LC-ωPBE-D3(BJ)": 5.0}}], "B3LYP-D4_harmonic_wavenumbers_cm⁻¹": "35 46 50 61 70 74 81 85 96 99 110 118 131 150 174 193 213 220 234 259 285 442 444 445 507 520 523 532 544 600 685 892 913 929 1045 1103 1106 1330 1358 1408 1490 1506 1566 1572 1572 1575 1576 1590 3108 3174 3407 3488 3489 3732 3734 3735 3774 3810 3812 3813", "B3LYP-D4_atoms_Å": "Bi 0.000 0.000 0.000; N -0.611 5.116 0.361; C -0.176 4.308 -0.805; C -0.107 2.834 -0.468; O 0.269 2.039 -1.378; O -0.416 2.430 0.684; H 0.041 5.026 1.154; H -1.542 4.832 0.697; H -0.888 4.464 -1.626; H 0.814 4.659 -1.127; O 0.698 -2.384 0.397; O 2.019 0.279 0.554; O 0.903 -0.796 -2.188; O -0.339 -0.231 2.483; H -0.662 6.114 0.113; H 0.300 -2.743 1.208; H 1.659 -2.455 0.532; H 2.331 1.151 0.260; H 0.509 -1.640 -2.469; H 0.713 -0.169 -2.907; H 0.473 -0.004 2.968; H -1.015 0.383 2.818", "forms_compared_with_outer_waters": {"about": "Each is from its own search, and as DFT left it. Their free energies are by ωB97M-V and the learned potential's vibrations, and are unsure by about 10 kJ/mol. ", "forms": [{"form": "[Bi(C₂H₅NO₂)(OH)(H₂O)₃]²⁺", "spin": "singlet", "shape": "pentagonal pyramidal", "donors": {"carboxyl O of C₂H₅NO₂": 2, "H₂O": 3, "OH": 1}, "the_ligands'_movable_protons_are_on": {"amine N": 1}, "free_energy_kJ_per_mol": 0}, {"form": "[Bi(C₂H₄NO₂)(H₂O)₆]²⁺", "spin": "singlet", "shape": "square antiprismatic", "donors": {"amine N of C₂H₄NO₂": 1, "carboxyl O of C₂H₄NO₂": 1, "H₂O": 6}, "free_energy_kJ_per_mol": 3}, {"form": "[Bi(C₂H₄NO₂)(H₂O)₅]²⁺", "spin": "singlet", "shape": "pentagonal bipyramidal", "donors": {"amine N of C₂H₄NO₂": 1, "carboxyl O of C₂H₄NO₂": 1, "H₂O": 5}, "free_energy_kJ_per_mol": 3}]}, "its_clusters_with_outer_waters": [{"hydrogen_bonds_given_to_the_outer_waters": 10, "hydrogen_bonds_taken_from_them": 4, "ωB97M-V_charge_on_them_e": 0.46, "B3LYP-D4_bonds_to_the_centre_Å": {"carboxyl O of C₂H₅NO₂": [2.499, 2.722], "OH": [2.147], "H₂O": [2.401, 2.412, 2.507]}, "ωB97M-V_chemical_potential_less_that_with_no_outer_waters_kJ_per_mol": -22.6}], "the_first_cluster's_B3LYP-D4_atoms_Å": "Bi 0.000 0.000 0.000; N -1.203 4.820 -0.696; C -1.132 3.890 -1.844; C -0.879 2.466 -1.377; O -0.252 1.676 -2.129; O -1.280 2.134 -0.226; H -0.351 4.720 -0.109; H -2.016 4.624 -0.069; H -2.084 3.925 -2.395; H -0.326 4.209 -2.516; O 1.207 -1.807 1.045; O 1.635 1.329 0.415; O 1.372 -0.875 -1.907; O -0.701 0.527 2.235; H -1.276 5.807 -1.027; H 0.820 -2.120 1.907; H 2.187 -1.679 1.221; H 2.301 1.291 -0.310; H 1.841 -1.749 -1.795; H 0.788 -0.916 -2.706; H -0.066 0.279 2.960; H -0.875 1.498 2.373; O 2.921 -3.035 -1.583; H 3.720 -2.513 -1.333; H 2.683 -3.528 -0.782; O 1.079 -0.049 4.195; H 1.873 0.355 3.756; H 0.948 0.428 5.028; O -1.045 3.178 2.665; H -0.275 3.531 2.147; H -0.882 3.426 3.588; O 3.417 0.875 -1.695; H 2.681 0.289 -2.001; H 3.588 1.500 -2.415; O -0.476 -0.500 -3.846; H -0.181 -0.319 -4.751; H -0.559 0.380 -3.422; O 0.967 3.893 0.982; H 1.252 2.972 0.733; H 1.761 4.341 1.308; O 3.784 -1.493 1.630; H 3.725 -0.596 2.029; H 4.285 -1.381 0.791; O 0.351 -2.598 3.483; H -0.610 -2.675 3.576; H 0.582 -1.735 3.899; O -3.186 4.269 1.286; H -3.511 5.064 1.736; H -2.494 3.899 1.883; O 4.922 -1.256 -0.880; H 5.860 -1.279 -1.121; H 4.555 -0.414 -1.243; O 3.040 0.955 2.650; H 3.553 1.749 2.861; H 2.514 1.165 1.826; O -1.430 7.462 -1.722; H -0.601 7.966 -1.714; H -2.058 8.021 -1.237"}], "run_times": ["a search by a learned potential (OrbMol-v2, with a cheap continuum), with single points by B3LYP-D4 in C-PCM water in PySCF, 5 runs (3 to 28 atoms): 18 to 642 s each on 8 vCPUs (AMD EPYC).", "relaxation of the likeliest forms by B3LYP-D4 in C-PCM water, in PySCF, 4 runs (25 to 28 atoms): 789 to 1,224 s each on 8 vCPUs (AMD EPYC).", "a search by a learned potential (OrbMol-v2, with a cheap continuum), with single points and forces by B3LYP-D4 in C-PCM water in PySCF, 3 runs (28 to 31 atoms): 463 to 1,132 s each on 8 vCPUs (AMD EPYC, Intel Xeon).", "relaxation of the likeliest forms by B3LYP-D4 in C-PCM water, in PySCF, 2 runs (3 to 9 atoms): 17 to 30 s each on 4 vCPUs (AMD EPYC).", "vibrations by B3LYP-D4 in C-PCM water, in PySCF, 2 runs (3 to 9 atoms): 5 to 64 s each on 4 vCPUs (AMD EPYC, Intel Xeon).", "def2-TZVPD single points in PySCF, in four functionals in SMD water, and in ωB97M-V also in C-PCM and a vacuum, 16 runs (3 to 28 atoms): 11 to 1,151 s each on 4 vCPUs (AMD EPYC, Intel Xeon).", "vibrations by B3LYP-D4 in C-PCM water, in PySCF, 6 runs (22 to 28 atoms): 353 to 807 s each on 16 vCPUs (AMD EPYC, Intel Xeon).", "a search of outer waters by a learned potential (OrbMol-v2, with a cheap continuum), 10 runs (45 to 64 atoms): 614 to 1,553 s each on 32 vCPUs (AMD EPYC, Intel Xeon).", "relaxation with outer waters by B3LYP-D4 in C-PCM water, in PySCF, 9 runs (45 to 64 atoms): 525 to 1,923 s each on 16 vCPUs (AMD EPYC, Intel Xeon).", "def2-TZVPD single points in PySCF, in three functionals in SMD water, 7 runs (58 to 64 atoms): 803 to 1,507 s each on 32 vCPUs (AMD EPYC, Intel Xeon).", "vibrations with outer waters by B3LYP-D4 in C-PCM water, in PySCF, 12 runs (45 to 61 atoms): 1,414 to 2,894 s each on 32 vCPUs (AMD EPYC, Intel Xeon).", "def2-TZVPD single points in PySCF, in three functionals in SMD water, 3 runs (45 atoms): 602 to 894 s each on 16 vCPUs (AMD EPYC).", "relaxation of the likeliest forms by B3LYP-D4 in C-PCM water, in PySCF (31 atoms): 1,631 s on 16 vCPUs (AMD EPYC).", "def2-TZVPD single points in PySCF, in four functionals in SMD water, and in ωB97M-V also in C-PCM and a vacuum, 2 runs (28 to 31 atoms): 837 to 1,140 s each on 8 vCPUs (Intel Xeon).", "a search for forms with more bound waters by a learned potential (OrbMol-v2, with a cheap continuum), with single points by B3LYP-D4 in C-PCM water in PySCF (28 atoms): 74 s on 8 vCPUs (Intel Xeon).", "relaxation with outer waters by B3LYP-D4 in C-PCM water, in PySCF (64 atoms): 646 s on 32 vCPUs (AMD EPYC)."]}